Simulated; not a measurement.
{"material": "amorphous B₄₆Al₂₈Si₂₆ oxynitride with 50% N", "nominal_atomic_percent": {"Al": 12.15, "B": 19.97, "N": 28.3, "O": 28.3, "Si": 11.28}, "how_its_cells_were_made": "The learned potential PET-MAD-S 1.6 cooled 6 melts of about 99 atoms (starting temperature 3900 to 4300 K) at 110 to 120 K/ps, with its pressure corrected to DFT's, to 45% of their starting temperature, and then to 300 K in a few ps. VASP, in r²SCAN+rVV10 without spin, then relaxed each glass's atoms and volume at 0 K. Springs kept the hot anions from pairing. So fast a quench leaves more disorder than a real glass has, and the composition may really crystallise or unmix.", "caution": "Some of these results are doubtful; see the notes after them.", "cell": "Number 5 of 6. One cell's values scatter about the glass's.", "atoms_in_the_cell": {"Al": 12, "B": 19, "N": 27, "O": 28, "Si": 11}, "structure": {"method": "A learned potential's quench, last relaxed in r²SCAN+rVV10 by our DFT code.", "cubic_cell_side_angstrom": 10.179, "positions_angstrom": {"Al": [[0.96, 0.55, 4.93], [1.33, 2.66, 7.29], [8.76, 9.11, 1.4], [6.14, 8.67, 2.82], [2.05, 8.87, 7.44], [9.02, 7.98, 4.14], [6.81, 5.74, 3.87], [9.98, 5.33, 3.4], [3.99, 2.55, 6.83], [4.01, 7.0, 2.65], [3.69, 9.88, 1.14], [6.23, 0.9, 5.28]], "B": [[0.18, 7.55, 0.27], [1.11, 10.06, 2.27], [8.1, 5.21, 9.22], [6.87, 8.29, 9.21], [9.37, 2.63, 9.15], [3.24, 0.87, 9.08], [1.92, 6.93, 4.17], [7.94, 1.68, 0.82], [6.3, 5.37, 1.22], [0.18, 4.8, 8.35], [9.3, 8.97, 8.59], [7.71, 9.04, 6.76], [3.5, 0.3, 5.9], [5.53, 7.7, 0.51], [9.46, 3.68, 1.51], [6.31, 3.41, 5.36], [7.98, 6.88, 0.61], [0.03, 8.77, 6.33], [1.4, 9.58, 9.96]], "N": [[3.02, 7.29, 7.68], [7.5, 5.55, 0.31], [5.65, 3.29, 6.63], [0.03, 8.82, 9.77], [5.48, 7.93, 9.18], [9.86, 9.65, 7.44], [7.58, 0.31, 6.39], [6.66, 2.06, 1.37], [4.79, 8.51, 1.59], [0.17, 3.39, 8.54], [1.9, 9.81, 1.1], [6.57, 2.51, 4.3], [7.18, 8.07, 0.51], [0.77, 7.67, 6.64], [5.63, 7.12, 3.88], [1.51, 0.94, 3.22], [7.66, 8.02, 5.71], [4.39, 0.72, 9.94], [7.9, 8.66, 8.29], [2.38, 5.85, 5.13], [2.5, 3.18, 6.06], [4.6, 0.99, 6.09], [0.26, 4.67, 1.64], [2.93, 2.25, 8.51], [2.22, 10.0, 8.87], [2.28, 9.99, 5.96], [6.33, 4.63, 2.46]], "O": [[4.52, 3.35, 0.3], [2.35, 4.7, 9.89], [4.11, 1.37, 2.19], [8.7, 1.65, 8.5], [9.4, 5.61, 8.95], [0.56, 6.93, 3.8], [2.82, 3.42, 3.46], [2.14, 2.51, 1.02], [5.83, 9.6, 4.32], [1.32, 6.89, 0.34], [5.32, 5.91, 7.41], [0.06, 1.67, 6.22], [10.14, 9.36, 2.45], [5.14, 8.34, 6.53], [7.45, 4.55, 8.21], [7.88, 8.74, 2.91], [6.89, 4.78, 5.42], [5.32, 6.32, 1.08], [2.8, 7.82, 3.66], [8.46, 6.22, 3.66], [9.26, 7.15, 1.05], [9.99, 9.3, 5.03], [1.15, 5.23, 7.52], [8.95, 2.81, 0.35], [0.46, 4.13, 4.46], [8.46, 0.51, 0.75], [2.84, 5.77, 2.09], [8.66, 3.31, 2.59]], "Si": [[6.04, 8.14, 5.21], [4.66, 7.37, 7.77], [5.04, 1.89, 0.81], [1.89, 6.43, 6.71], [7.0, 3.1, 2.74], [6.32, 4.75, 7.08], [1.7, 5.44, 1.02], [2.95, 3.22, 9.96], [9.0, 0.91, 7.05], [2.57, 2.1, 2.57], [2.05, 4.15, 4.78]]}}, "density": {"method": "The volume that VASP's r²SCAN+rVV10 gave after the learned potential's quench.", "known_error": "It was 4% from the measured density (root mean square) in 45 oxide glasses and dense films.", "g_per_cm3": 2.62}, "thermal_conductivity": {"method": "Calculated by the harmonic theory of Allen and Feldman, in r²SCAN+rVV10 without spin, by our plane-wave PAW DFT code. That relaxed the cell's atoms again at its volume, to 0.003 eV/Å, and found its force constants by perturbation theory, at 500 eV and Γ. They were interpolated to 4×4×4 wavevectors, with the long-ranged forces of the Born charges. A mode's diffusivity sums its couplings to the others by the heat flux, and we gave that sum's delta function a Gaussian's standard deviation of 2 meV, which is four spacings of the lower half of the modes. The modes have Bose–Einstein statistics, and the structure is frozen at every temperature. Anharmonicity, the long free paths of sound waves, any electrons' heat and a film's interfaces are left out.", "known_error": "It usually reads low, and it failed its check on films. For about 55 bulk oxide glasses at room temperature, it gave a median 0.8 of the measured value, and 0.65 to 1.1 for eight in ten. About a quarter of those were measured as diffusivities, which we multiplied by our own heat capacities. For 19 oxide and nitride films the median was 0.8 too, but that range was 0.5 to 1.6, and it predicted the changes between one laboratory's films no better than assuming none. In–Zn and In–Ga–Zn oxides read 0.45 to 0.75, and no oxide of Hf or Zr could be checked. Other temperatures are nearly unchecked, and the cold values can be much lower still, as Si₃N₄'s was at 100 K.", "at_300_k_w_per_m_k": 1.09, "along_x_y_and_z_at_300_k_w_per_m_k": [1.08, 1.05, 1.16], "by_temperature_w_per_m_k": {"100 K": 0.442, "150 K": 0.678, "200 K": 0.857, "250 K": 0.992, "300 K": 1.09, "400 K": 1.24, "500 K": 1.33, "600 K": 1.38}}, "dielectric_response": {"method": "Perturbation theory in r²SCAN+rVV10 by our DFT code, on a shifted 2×2×2 mesh, with the ions' part from the harmonic modes at Γ. One soft mode can dominate that part in a cell.", "known_error": "These weren't themselves checked against measurements. In 356 oxide cells both constants were a median 2% above those of a method in VASP, whose static constant erred by about 25% against measured oxides. That one was 1.6 to 1.8 times too high for five of nine films with much La or Zr, and only 0.4 to 0.6 of the four highest measured constants, those of Nb₂O₅, SrTa₂O₆, LaLuO₃ and a bismuth borate.", "electronic_dielectric_constant": 3.15, "static_dielectric_constant": 7.08, "mean_born_charges_e": {"Al": 2.78, "B": 2.1, "N": -2.14, "O": -1.84, "Si": 3.27}}, "notes_on_the_results": {"caution": ["In this cell, as last relaxed in r²SCAN+rVV10 by our DFT code, boron has only two neighbours within 2 Å at 1 of 19 sites. The learned potential's fast quench often leaves such atoms, which a real glass needn't have. In r²SCAN+rVV10, cells with them typically have a harmonic mode at 1,800 to 2,100 cm⁻¹, which cells without them lack."]}, "run_times": ["r²SCAN+rVV10 relaxation, perturbation theory with a field and Allen–Feldman sums in our DFT code (97 atoms): 370 s on 16 vCPUs (AMD EPYC)."]}